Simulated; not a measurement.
{"formula": "La2AgAu4Ge3", "space_group": "P-4m2", "property": "Bader charges", "method": {"name": "r²SCAN, with Bader's analysis of the density", "program": "our DFT code", "known_error": "In our tests on over 100 crystals, our DFT code's and VASP's mean charges of an element differed by 0.01 e in the median, and by about 0.3 e at most, in perchlorates, where our DFT code's match a calculation with all the electrons."}, "notes": ["Sites are numbered by element in the order of the structure's list, and are given only where an element's atoms differ by 0.05 e or more.", "A Bader charge is not an oxidation state: in a salt it's usually smaller, and in an alloy it also counts how the atoms share the space.", "Our own script averages the atoms' charges, and gives any maximum of the density on a bond between two like atoms of a non-metal or metalloid to those atoms.", "Electrons between the atoms, as in an electride, count as an atom's unless the density has a maximum there.", "The values leave out spin–orbit coupling."], "values": {"mean_charges_e": {"La": 1.68, "Ag": -0.07, "Au": -0.85, "Ge": 0.04}, "charges_of_unlike_sites_e": {"Au1": -0.76, "Au2": -0.75, "Au3": -0.94, "Ge1": 0.0, "Ge2": 0.05}, "mean_basin_volumes_Å3": {"La": 22.6, "Ag": 19.0, "Au": 23.7, "Ge": 18.2}}, "structure": {"cell": {"a": 4.483, "c": 10.614}, "sites": [["La", "2g", 0, 0.5, 0.2576], ["Ag", "1a", 0, 0, 0], ["Au", "1c", 0.5, 0.5, 0.5], ["Au", "1d", 0, 0, 0.5], ["Au", "2g", 0, 0.5, 0.8642], ["Ge", "1b", 0.5, 0.5, 0], ["Ge", "2g", 0, 0.5, 0.631]], "relaxed_in": "r²SCAN", "starting_structure": "a calculated one from the Alexandria database"}, "ground_state": {"method": "r²SCAN", "program": "our DFT code", "energy_above_hull_meV_per_atom": 35, "magnetic_order": "none"}, "run_times": {"this_property": ["Our DFT code, r²SCAN single point with Bader charges (10 atoms, 432 k-points): 96 s on 4 vCPUs (Intel Xeon)."]}}